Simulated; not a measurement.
{"formula": "RbSbO2", "space_group": "C2/c", "property": "electronic permittivity and Born charges", "method": {"name": "HSE06 perturbation theory, with the ions held, on the structure from r²SCAN", "program": "dft", "known_error": "In our tests of HSE06 on 19 crystals without moments, the electronic permittivity was typically 2% from the measured one, and at worst 35% too low."}, "notes": ["The indices and the reflectance, at normal incidence, hold well below the gap and above the vibrations, and the polarisability is by Clausius and Mossotti's relation. A single permittivity is a mean over directions, and the single index and the reflectance follow from the mean electronic permittivity. The principal indices are listed lowest first, and the birefringence is their spread.", "Tensors have x along a and y in the plane of a and b, and a Born tensor is that of the atom at its site's listed position, with a row for each direction of the field.", "The structure's stability wasn't tested in HSE06.", "The values leave out spin–orbit coupling.", "The remaining notes are on the crystal's structure and ground state.", "The gap in r²SCAN is typically 20 to 30% too narrow, by our tests."], "caution": "The crystal's structure or ground state is in some doubt; see the notes after the results.", "structure": {"cell": {"a": 8, "b": 9.021, "c": 5.596, "beta": 123.32}, "sites": [["Rb", "4e", 0, 0.1415, 0.25], ["Sb", "4e", 0, 0.5892, 0.25], ["O", "8f", 0.1756, 0.4528, 0.21]], "relaxed_in": "r²SCAN", "starting_structure": "a calculated one from the Materials Project"}, "values": {"electronic_permittivity": 3.28, "refractive_index": 1.81, "principal_refractive_indices": [1.719, 1.734, 1.969], "birefringence": 0.25, "reflectance_below_the_gap": 0.083, "electronic_polarisability_Å3_per_formula_unit": 8.69, "electronic_permittivity_tensor": [[3.18, 0, -0.4], [0, 3.01, 0], [-0.4, 0, 3.65]], "born_charges_e": [{"site": "Rb", "mean": 1.29, "tensor": [[1.31, 0, 0.17], [0, 1.25, 0], [0.18, 0, 1.31]]}, {"site": "Sb", "mean": 2.7, "tensor": [[2.25, 0, -1.22], [0, 1.79, 0], [-1.18, 0, 4.06]]}, {"site": "O", "mean": -2.0, "tensor": [[-1.78, 0.92, 0.52], [0.36, -1.52, -0.21], [0.5, -0.8, -2.68]]}]}, "ground_state": {"method": "r²SCAN", "program": "dft", "energy_above_hull_meV_per_atom": 0, "magnetic_order": "none"}, "notes_on_the_results": {"notes": ["The remaining notes are on the crystal's structure and ground state.", "Learned potentials relaxed some other structures of this formula and put them higher, and DFT didn't calculate them, so one may still be lower."]}, "run_times": {"this_property": ["HSE06 single point (8 atoms, 36 k-points): 8 s on 16 vCPUs (AMD EPYC).", "HSE06 DFPT permittivity and Born charges with their ground state (8 atoms, 36 k-points, further k-points of its own for the field's response): 41 s on 16 vCPUs (AMD EPYC).", "Together these used 13 vCPU-minutes."]}}